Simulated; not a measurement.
{"formula": "(BCl3)(BI2Cl)", "space_group": "Pm", "property": "relaxed structure and formation energy", "method": {"name": "r²SCAN+rVV10", "program": "dft", "known_error": "On crystals of molecules or chains in our tests, it missed measured formation enthalpies by 0.07 eV per atom and volumes by 3% on average. Its competing phases and elements may have used any of our builds. Put on one zero, their energies agreed within 0.13 meV per atom in nine of ten, but about one magnetic run in fifty ended in another state."}, "notes": ["The values with spin–orbit coupling rest on a further run, with no atom moved. All the others leave it out.", "The hull is built from a list of measured and predicted phases of these elements, in the same method. Most of those were relaxed by a learned potential and then loosely by DFT, which in a few left the potential's cell as it was.", "The cohesive energy is relative to free atoms, and not to free molecules.", "A label such as B1 counts that element's sites, in the structure's order.", "Our list of phases has no other structure of this formula, so none was compared.", "In a crystal of molecules, the gap in r²SCAN+rVV10 was typically 35 to 45% narrower than by G₀W₀ in our tests."], "values": {"formation_energy_eV_per_atom": -0.781, "energy_above_hull_meV_per_atom": 24, "cohesive_energy_eV_per_atom": 3.38, "band_gap_eV": 3.23, "gap_is_direct": false, "least_direct_gap_eV": 3.54, "density_g_per_cm3": 2.74, "volume_Å3_per_atom": 31.64, "magnetic_order": "none", "formation_energy_with_spin_orbit_eV_per_atom": -0.775, "band_gap_with_spin_orbit_eV": 3.14, "least_direct_gap_with_spin_orbit_eV": 3.41, "dimensions_of_bonding": 0, "is_polar": true, "nearest_neighbours_Å": {"B–Cl": 1.74, "B–I": 2.12}, "neighbours": {"B1": "1 Cl at 1.74 Å and 2 I at 2.12 Å", "B2": "3 Cl at 1.74 Å", "I1 and I2": "1 B at 2.12 Å", "Cl1, Cl2, Cl3 and Cl4": "1 B at 1.74 Å"}, "lowest_mixture_of_other_formulas": [{"formula": "BCl3", "space_group": "P6_3/m", "share_of_atoms": 0.667, "formation_energy_eV_per_atom": -1.172, "structure_is_from": "the Materials Project"}, {"formula": "BI3", "space_group": "P6_3/m", "share_of_atoms": 0.333, "formation_energy_eV_per_atom": -0.069, "structure_is_from": "the Materials Project"}], "energy_above_that_mixture_meV_per_atom": 24}, "structure": {"cell": {"a": 6.439, "b": 6.68, "c": 6.717, "beta": 118.8}, "sites": [["B", "1a", 0, 0, 0], ["B", "1b", 0.3214, 0.5, 0.6887], ["I", "1a", 0.6841, 0, 0.683], ["I", "1a", 0.9671, 0, 0.2992], ["Cl", "1a", 0.2759, 0, 0.0133], ["Cl", "1b", 0.0397, 0.5, 0.665], ["Cl", "1b", 0.3521, 0.5, 0.4445], ["Cl", "1b", 0.571, 0.5, 0.9564]], "relaxed_in": "r²SCAN+rVV10", "before_relaxation": {"source": "a calculated one from the Open Quantum Materials Database", "space_group": "Pm", "cell": {"a": 6.756, "b": 8.012, "c": 6.958, "beta": 118.94}, "sites": [["B", "1a", 0, 0, 0], ["B", "1b", 0.3187, 0.5, 0.6675], ["I", "1a", 0.6908, 0, 0.6973], ["I", "1a", 0.9888, 0, 0.3008], ["Cl", "1a", 0.2579, 0, 0.001], ["Cl", "1b", 0.06, 0.5, 0.6671], ["Cl", "1b", 0.3245, 0.5, 0.4194], ["Cl", "1b", 0.5712, 0.5, 0.9161]]}}, "notes_on_the_results": {"notes": ["DFT reaches this structure both by itself and after a learned potential has taken the relaxation's first steps. No distortion of lower symmetry was looked for, except any that an order of spins or orbitals brings, so the crystal may be unstable against one.", "The strongest bonds, judged by their lengths, form separate BI₂Cl and BCl₃ groups, and the shortest contact between those is I–I at 3.81 Å. That joins two of one kind of part, and not parts of different kinds.", "The formation energy is relative to α-rhombohedral B, solid I₂ and Cl₂ molecules.", "No moments survive from a start with parallel spins.", "The band gap is indirect, from a point near k = (0.23, 0.33, 0.38) to the zone-boundary point k = (0, 0.5, 0). The least direct gap lies at the zone-boundary point k = (0, 0.5, 0.5). Here k is in the reciprocal axes of the conventional cell."]}, "run_times": {"relaxation_and_ground_state": ["The learned potential PET-MAD, first guess at the structure, which DFT may not use (8 atoms): 13 s on 4 vCPUs (Intel Xeon).", "r²SCAN+rVV10 single point, 3 runs (8 atoms): from 12 s (3×3×3 k-mesh) to 24 s (32 k-points, spin-polarised) on 4 vCPUs (Intel Xeon), summing to 57 s.", "r²SCAN+rVV10 relaxation, 3 runs (8 atoms): from 11 s (3×3×3 k-mesh, 2 steps) to 36 s (32 k-points, 8 steps) on 4 vCPUs (Intel Xeon), summing to 68 s.", "r²SCAN+rVV10 relaxation (8 atoms, 144 k-points, 2 steps): 12 s on 16 vCPUs (Intel Xeon).", "r²SCAN+rVV10 single point with band energies (8 atoms, 36 k-points, bands at 107 k-points): 12 s on 16 vCPUs (Intel Xeon).", "r²SCAN+rVV10 single point with band energies (8 atoms, 36 k-points, bands at 47 k-points): 25 s on 4 vCPUs (Intel Xeon).", "r²SCAN+rVV10+SOC single point with band energies (8 atoms, 3×3×3 k-mesh, bands at 15 k-points): 14 s on 16 vCPUs (Intel Xeon).", "Together these used 21 vCPU-minutes."]}}